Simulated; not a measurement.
{"formula": "BaIn2SnBi2", "space_group": "Pmc2_1", "property": "Mössbauer parameters", "of": {"nucleus": "119Sn"}, "method": {"name": "r²SCAN+rVV10", "program": "dft", "known_error": "In our tests its isomer shifts missed 27 measured ones by 0.12 mm/s on average, and its splittings were typically a quarter off, and too large for tin(II)."}, "notes": ["The parameters are for atoms at rest. Velocities are for the γ ray of 23.87 keV. The splitting has the sign of eQVzz, for the excited level's tabulated quadrupole moment Q of −132 mb (Stone, IAEA, INDC(NDS)-0833, 2021).", "The isomer shift is against CaSnO₃ or SnO₂, from the density at the nucleus by a straight line that is fitted to the measured shifts of 27 sites. How well it ranks similar crystals hasn't been tested.", "Spin–orbit coupling is left out, which can move the gradients at and beside In, Sn and Bi. In our tests it moved some heavy elements' by next to nothing, and Bi's in Bi₂Se₃ by over half."], "values": {"sites": {"Sn": {"isomer_shift_mm_per_s": 2.68, "quadrupole_splitting_mm_per_s": 0.79, "Vzz_1e21_V_per_m2": -9.27, "asymmetry": 0.45, "Vzz_axis": "along a"}}}, "structure": {"cell": {"a": 5.052, "b": 9.857, "c": 8.081}, "sites": [["Ba", "2a", 0, 0.0925, 0], ["In", "2a", 0, 0.3346, 0.3234], ["In", "2b", 0.5, 0.4176, 0.0427], ["Sn", "2b", 0.5, 0.182, 0.6893], ["Bi", "2a", 0, 0.3685, 0.693], ["Bi", "2b", 0.5, 0.1326, 0.3105]], "relaxed_in": "r²SCAN+rVV10", "starting_structure": "a calculated one from the Alexandria database"}, "ground_state": {"method": "r²SCAN+rVV10", "program": "dft", "energy_above_hull_meV_per_atom": 154, "magnetic_order": "none"}, "notes_on_the_results": {"notes": ["By Löwdin's projections, Sn's valence shell holds 1.61 s and 2.44 p electrons, of which the p orbital along the axis of Vzz holds 0.88 electrons, and the two across it 0.78 each on average. These counts move charge from anions to cations, so they compare only between sites with like neighbours, and to about 0.03 electron. In our tests an imbalance of under 0.2 electron followed the gradient poorly. In a few test crystals an s electron was worth about +3.6 mm/s of shift, and a p electron −0.4."]}, "run_times": {"this_property": ["r²SCAN+rVV10 single point with electric field gradients, 2 runs (12 atoms): 28 s (240 k-points) and 70 s (480 k-points) on 16 vCPUs (Intel Xeon).", "r²SCAN+rVV10 single point (12 atoms, 240 k-points): 19 s on 16 vCPUs (AMD EPYC).", "Together these used 31 vCPU-minutes."]}}